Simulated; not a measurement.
{"material": "amorphous Si₇₆N₂₄ at 2.488 g/cm³", "family": "covalent amorphous films", "design": {"base": "Si", "second": "N", "second_percent": 24, "third": null, "third_percent": 0, "fourth": null, "fourth_percent": 0, "packing": 98}, "nominal_atomic_percent": {"N": 24.0, "Si": 76.0}, "method": "One cell of this glass, which learned potentials quenched from the melt and DFT then relaxed. One cell's values scatter about the glass's. Springs hindered gas molecules from forming while it was hot, and where there is Si they also hinder any O from bonding to C or H. The density is an input. So fast a quench leaves far more dangling bonds than a real film has, and the composition may really crystallise or unmix. VASP then calculated the cells in r²SCAN+rVV10 at one k-point, without spin. A learned potential proposes how the ions follow a strain or a field, and directions in which it slides are pinned. That can leave one cell's modulus a fifth too high. The moduli are Voigt's averages, an upper bound. Neighbours are counted within 0.4 Å of the sum of their covalent radii but not across four-membered rings, and their means are over the atoms other than hydrogen. The mean bond length averages each kind of bond's median, and leaves out bonds to hydrogen. The formation energy is from the elements' crystals and molecules, with no correction. The electrons' responses are plain r²SCAN's. The spectrum is of independent electrons on a finer mesh, with the empty bands raised by HSE06's shift. The index is at 633 nm, from ε∞ in a finite field, with that spectrum's dispersion.", "check_against_measurements": {"summary": "Against measurements on deposited films, at their measured densities, this method's mean error, and its root-mean-square error in a change, were: Young's modulus 15% high and 31% (9 cases, and 4 with no value); index 31% high and 76% (10 cases, and 7 with no value); dielectric constant κ 4% low and 23% (13 cases, and 1 with no value). Over amorphous materials of all sorts, they were 1% high and 2% for 50 bond lengths, and 1% high and 13% for 53 coordination numbers. The index did no better than predicting no change. No formation energy or thermal conductivity was compared.", "properties": {"Young's modulus": {"bar": "missed, with an error in a change of 31%, against a bar of 22% and 143% for predicting no change", "least_change_taken_as_resolved": "37%"}, "dielectric constant κ": {"bar": "missed, with an error in a change of 23%, against a bar of 15% and 40% for predicting no change", "least_change_taken_as_resolved": "27%"}, "mean bond length": {"bar": "missed, with an error in a change of 2.7% among films, against a bar of 2% and 22% for predicting no change", "least_change_taken_as_resolved": "4%"}, "mean coordination number": {"bar": "missed, with an error in a change of 13% (15% among films), against a bar of 10% and 69% for predicting no change", "least_change_taken_as_resolved": "17%"}}, "failed": {"refractive index": "an error in a change of 76%, against a bar of 3.5% and 18% for predicting no change"}}, "atoms_in_the_cell": {"N": 24, "Si": 76}, "density_g_per_cm3": 2.488, "youngs_modulus_gpa": 127.51, "mean_coordination": 3.72, "mean_bond_length_angstrom": 2.143, "formation_energy_ev_per_atom": -0.202, "pressure_gpa": -2.19, "bulk_modulus_gpa": 85.589, "shear_modulus_gpa": 50.935, "hse06_gap_between_levels_at_gamma_ev": 0.315, "failures": ["It gave no response to a field. Its gap in r²SCAN is under 0.25 eV, which is too narrow for a finite field."], "structure_from_the_learned_potential": {"cubic_cell_side_angstrom": 11.814, "positions_angstrom": {"N": [[9.538, 10.627, 8.785], [4.131, 9.485, 1.657], [11.27, 1.028, 7.904], [9.846, 8.762, 4.199], [6.527, 10.459, 2.89], [0.334, 10.504, 9.318], [3.761, 2.069, 11.217], [5.945, 2.082, 9.473], [10.699, 2.635, 11.301], [11.308, 10.143, 2.012], [3.26, 11.077, 11.415], [8.173, 3.21, 10.62], [2.108, 11.127, 2.375], [1.528, 9.07, 0.398], [11.308, 7.2, 1.291], [9.505, 5.086, 0.23], [8.748, 1.376, 9.172], [0.368, 1.259, 1.33], [0.145, 4.332, 1.336], [4.979, 8.676, 4.186], [1.225, 1.094, 10.253], [1.969, 0.191, 7.452], [10.59, 9.262, 11.274], [10.466, 0.248, 10.973]], "Si": [[5.242, 6.524, 1.055], [6.39, 1.029, 6.22], [9.615, 0.417, 8.069], [0.448, 11.611, 2.371], [4.858, 10.021, 3.124], [6.754, 6.242, 9.888], [5.538, 2.094, 11.158], [7.603, 5.505, 3.904], [7.149, 3.409, 2.749], [9.541, 7.482, 7.217], [4.087, 7.659, 7.774], [3.086, 11.552, 3.8], [1.631, 11.211, 5.863], [1.289, 4.015, 7.896], [5.021, 1.896, 7.997], [9.256, 1.679, 10.832], [9.708, 4.443, 4.363], [5.407, 5.525, 4.922], [11.667, 8.916, 0.805], [10.631, 10.586, 10.174], [9.248, 0.421, 3.802], [7.036, 0.304, 2.669], [8.272, 7.964, 4.222], [5.149, 8.805, 0.389], [0.537, 5.94, 2.065], [6.558, 10.48, 6.886], [3.978, 9.738, 10.458], [9.645, 7.911, 10.69], [3.406, 3.691, 0.013], [11.722, 2.771, 2.204], [0.759, 0.25, 8.721], [11.034, 7.096, 8.994], [11.748, 1.271, 11.441], [11.616, 2.478, 6.947], [10.923, 7.923, 5.319], [7.478, 3.834, 7.174], [7.76, 6.041, 7.757], [7.094, 10.028, 11.725], [2.164, 8.264, 10.716], [11.006, 4.265, 11.644], [5.878, 4.154, 0.808], [9.495, 3.208, 6.292], [0.804, 2.451, 4.502], [0.479, 5.22, 9.782], [8.704, 1.003, 6.009], [8.436, 9.479, 8.089], [4.397, 5.791, 9.166], [2.71, 10.233, 1.034], [7.55, 6.989, 2.021], [7.724, 9.426, 2.073], [11.643, 5.837, 4.367], [3.511, 0.137, 8.293], [7.938, 4.684, 11.367], [1.589, 5.201, 5.843], [1.011, 8.98, 6.393], [7.288, 0.627, 0.284], [3.054, 6.203, 2.231], [9.645, 6.725, 0.804], [11.712, 0.344, 4.541], [3.461, 2.202, 3.927], [3.696, 3.841, 7.82], [5.868, 1.818, 3.997], [9.856, 10.028, 2.99], [9.455, 2.639, 2.849], [2.566, 7.316, 6.056], [7.506, 8.496, 10.001], [3.97, 7.229, 4.187], [2.615, 5.828, 10.721], [7.574, 2.627, 9.131], [3.686, 3.913, 2.282], [2.897, 0.709, 10.539], [0.758, 8.885, 8.796], [5.964, 6.94, 6.658], [4.666, 9.924, 8.255], [3.657, 4.015, 5.474], [6.335, 8.755, 5.306]]}}, "structure_relaxed_by_dft": {"cubic_cell_side_angstrom": 11.814, "positions_angstrom": {"N": [[9.539, 10.614, 8.755], [4.159, 9.534, 1.66], [11.248, 1.031, 7.894], [9.903, 8.754, 4.249], [6.545, 10.47, 2.911], [0.324, 10.504, 9.272], [3.781, 1.982, 11.212], [5.952, 2.014, 9.487], [10.692, 2.62, 11.27], [11.288, 10.135, 2.029], [3.25, 11.054, 11.393], [8.172, 3.182, 10.613], [2.118, 11.142, 2.372], [1.527, 9.086, 0.4], [11.304, 7.185, 1.271], [9.49, 5.05, 0.244], [8.739, 1.352, 9.166], [0.355, 1.248, 1.314], [0.143, 4.319, 1.299], [5.023, 8.651, 4.138], [1.217, 1.088, 10.235], [1.945, 0.204, 7.415], [10.621, 9.234, 11.246], [10.467, 0.23, 10.952]], "Si": [[5.658, 6.615, 0.647], [6.35, 1.016, 6.236], [9.599, 0.415, 8.052], [0.447, 11.611, 2.362], [4.873, 10.041, 3.136], [6.551, 6.329, 10.183], [5.558, 2.0, 11.179], [7.618, 5.541, 3.856], [7.129, 3.407, 2.761], [9.446, 7.478, 7.141], [4.029, 7.652, 7.712], [3.097, 11.585, 3.797], [1.599, 11.23, 5.842], [1.276, 4.016, 7.909], [4.993, 1.884, 8.031], [9.25, 1.648, 10.828], [9.72, 4.435, 4.367], [5.442, 5.537, 4.929], [11.664, 8.905, 0.809], [10.632, 10.569, 10.15], [9.226, 0.438, 3.839], [7.04, 0.325, 2.688], [8.443, 7.867, 4.726], [5.209, 8.913, 0.398], [0.544, 5.923, 2.039], [6.527, 10.482, 6.88], [3.992, 9.706, 10.456], [9.639, 7.897, 10.659], [3.424, 3.58, 0.039], [11.716, 2.772, 2.183], [0.746, 0.262, 8.699], [11.028, 7.12, 8.931], [11.744, 1.264, 11.42], [11.576, 2.498, 6.96], [11.043, 7.929, 5.323], [7.456, 3.907, 7.247], [7.677, 6.08, 7.949], [7.173, 10.083, 11.744], [2.156, 8.276, 10.707], [10.99, 4.253, 11.613], [5.831, 4.035, 0.841], [9.47, 3.284, 6.361], [0.765, 2.541, 4.493], [0.466, 5.241, 9.793], [8.667, 1.063, 6.018], [8.411, 9.487, 8.065], [4.271, 5.833, 9.192], [2.721, 10.24, 1.033], [7.626, 7.062, 2.036], [7.753, 9.429, 2.097], [11.662, 5.822, 4.354], [3.478, 0.112, 8.265], [7.91, 4.612, 11.417], [1.575, 5.181, 5.837], [1.083, 8.976, 6.396], [7.335, 0.622, 0.318], [3.022, 6.197, 2.018], [9.646, 6.702, 0.779], [11.741, 0.411, 4.508], [3.442, 2.229, 3.951], [3.695, 3.85, 7.836], [5.839, 1.825, 4.017], [9.841, 10.013, 3.028], [9.464, 2.646, 2.843], [2.589, 7.287, 5.922], [7.5, 8.533, 10.001], [4.028, 7.184, 4.031], [2.57, 5.87, 10.828], [7.566, 2.595, 9.127], [3.593, 3.905, 2.274], [2.881, 0.666, 10.507], [0.785, 8.886, 8.79], [5.953, 6.937, 6.691], [4.629, 9.89, 8.223], [3.665, 4.053, 5.481], [6.326, 8.748, 5.313]]}}, "run_times": ["melt and quenches on learned NEPs in LAMMPS, and an anneal on PET-MAD-S 1.6, 6 runs (100 atoms): 3,319 to 3,572 s each on 4 vCPUs (AMD EPYC).", "r²SCAN+rVV10 relaxation in VASP, 6 runs (100 atoms): 336 to 783 s each on 16 vCPUs (AMD EPYC).", "r²SCAN response to a field in VASP, 3 runs (100 atoms): 1,902 to 2,656 s each on 16 vCPUs (AMD EPYC).", "r²SCAN+rVV10 force constants in VASP, 3 runs (100 atoms): 447 to 1,219 s each on 16 vCPUs (AMD EPYC, Intel Xeon).", "r²SCAN+rVV10 elastic constants in VASP, 6 runs (100 atoms): 656 to 1,565 s each on 16 vCPUs (AMD EPYC, Intel Xeon).", "HSE06 levels in VASP, 4 runs (100 atoms): 125 to 144 s each on 16 vCPUs (AMD EPYC).", "r²SCAN optical spectrum in VASP, 4 runs (100 atoms): 638 to 807 s each on 16 vCPUs (AMD EPYC, Intel Xeon).", "r²SCAN response to a field in VASP, with no result: 138 s on 16 vCPUs (AMD EPYC)."]}